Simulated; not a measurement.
{"formula": "PtS2", "space_group": "R-3m", "property": "pair of antisites", "of": {"defect": "Pt and S on each other's sites", "charge": 0}, "method": {"name": "r²SCAN+rVV10 supercell, relaxed in a fixed cell", "program": "dft", "known_error": "It wasn't checked against measurement; in our tests larger cells changed it by up to 0.52 eV, and may change it by more where the two atoms aren't neighbours or leave their sites."}, "notes": ["Two nearby atoms of unlike elements, from among Pt and S, were exchanged in a supercell of 75 atoms that repeats every 11.9 Å, and all atoms were relaxed in the fixed cell.", "Only the neutral defect was calculated, though in a crystal with a gap a charged one may cost less.", "The values leave out spin–orbit coupling.", "The remaining notes are on the crystal's structure and ground state.", "The gap in r²SCAN+rVV10 is typically 20 to 30% too narrow, by our tests."], "caution": "Some of these results are doubtful; see the notes after them.", "structure": {"cell": {"a": 3.523, "c": 18.561}, "sites": [["Pt", "3a", 0, 0, 0], ["S", "6c", 0, 0, 0.4005]], "relaxed_in": "r²SCAN+rVV10", "starting_structure": "a calculated one from the Alexandria database"}, "values": {"energy_to_exchange_two_nearby_atoms_eV": 4.08}, "ground_state": {"method": "r²SCAN+rVV10", "program": "dft", "energy_above_hull_meV_per_atom": 38, "magnetic_order": "none"}, "notes_on_the_results": {"notes": ["The pair is Pt–S (2.39 Å), whose exchange takes 4.08 eV.", "The mean distance to the atoms that were nearest to each site goes from 2.39 to 2.48 Å with S on Pt's site (5 S and 1 Pt, which end at 2.28 to 2.73 Å) and from 2.39 to 2.53 Å with Pt on S's site (1 S and 2 Pt, which end at 2.28 to 2.65 Å). The only distance that shortens by 0.4 Å or more, to under 3.6 Å, is Pt–S, from 3.69 to 2.75 Å. One Pt atom moves by 0.6 Å.", "The crystal's gap in r²SCAN+rVV10 is 1.49 eV, and the swap leaves 2.0 electrons in it, about 0.6 eV above the valence band.", "A learned potential (PET-OMat) gave DFT its first guess, and found no other low minimum by pushing the atoms around this pair, leaving aside any in which it goes back. The relaxation kept any symmetry that the pair has, which may be all that stops its atoms from going back.", "The remaining notes are on the crystal's structure and ground state.", "The crystal lies 38 meV per atom above another structure of this formula, a measured one (COD 1541044) in space group P-3m1."]}, "run_times": {"this_property": ["The learned potential PET-OMat, relaxations of a supercell with an antisite pair (75 atoms, 1 defect position): 35 s on 16 vCPUs (Intel Xeon).", "r²SCAN+rVV10 relaxation in a fixed cell, 2 runs (75 atoms, 4 k-points): 31 s (5 steps) and 35 s (7 steps) on 16 vCPUs (Intel Xeon).", "r²SCAN+rVV10 single point, 3 runs (75 atoms): from 40 s (4 k-points, spin-polarised) to 84 s (3×3×3 k-mesh) on 16 vCPUs (Intel Xeon), summing to 2.9 min.", "r²SCAN+rVV10 single point, 2 runs (3 atoms): 6 s (100 k-points) and 8 s (675 k-points) on 4 vCPUs (Intel Xeon).", "Together these used 74 vCPU-minutes.", "Its runs, timed or not, include those on the perfect crystal."]}}